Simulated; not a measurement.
{"formula": "SrCa(SO4)2", "space_group": "P-3m1", "property": "band gap", "method": {"name": "HSE06, without phonons or spin–orbit coupling, but for the values that name the coupling", "program": "dft"}, "values": {"band_gap_eV": 7.15, "gap_type": "direct", "valence_top_at": "Γ", "conduction_bottom_at": "Γ", "least_direct_gap_eV": 7.15, "band_gap_with_spin_orbit_eV": 7.15}, "structure": {"cell": {"a": 5.276, "c": 7.378}, "sites": [["Sr", "1a", 0, 0, 0], ["Ca", "1b", 0, 0, 0.5], ["S", "2d", "1/3", "2/3", 0.2139], ["O", "2d", "1/3", "2/3", 0.0147], ["O", "6i", 0.1807, 0.8193, 0.2812]], "relaxed_in": "r²SCAN", "starting_structure": "a calculated one from the Alexandria database"}, "ground_state": {"method": "r²SCAN", "program": "dft", "energy_above_hull_meV_per_atom": 48, "band_gap_eV": 5.95, "magnetic_order": "none"}, "notes_on_the_results": {"notes": ["Spin–orbit coupling doesn't change the gap in r²SCAN on this structure, and so is taken not to change HSE06's."], "on_the_method": {"known_error": "In our tests on 19 crystals other than halides to which it gave over 6 eV, HSE06 missed the measured gap, mostly an edge of absorption, by 0.65 eV on average, and was usually too narrow."}}, "run_times": {"this_property": ["HSE06 single point with band energies (12 atoms, 36 k-points, bands at 3 k-points): 14 s on 16 vCPUs (AMD EPYC).", "r²SCAN+SOC single point with band energies (12 atoms, 75 k-points, with a search for the band edges over many further k-points): 6 s on 16 vCPUs (AMD EPYC).", "Together these used 5.3 vCPU-minutes.", "Of these, the runs added for a study of the band edges with spin–orbit coupling (methods run: r²SCAN+SOC) used 96 vCPU-seconds.", "A calculation may also rest on runs that weren't added for it."]}}